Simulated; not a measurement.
{"formula": "EuRu4Sb12", "space_group": "Im-3", "property": "relaxed structure and ground state", "method": {"name": "PBE", "program": "dft", "in_general": "The crystal is relaxed with density functional theory in a plane-wave PAW code, using PBE, a GGA functional, with spin. DFT starts from a learned potential's guess (PET-MAD or PET-OMat) where that lies near the starting structure, and from the starting structure too where the guess goes far. A few collinear magnetic orders are tried wherever a moment survives, and the relaxation keeps the starting symmetry unless such an order lowers it. All this is at 0 K, for perfectly ordered crystals, without zero-point energy, spin–orbit coupling, a Hubbard U or long-range dispersion forces."}, "notes": ["Eu's 4f electrons are in the valence. Functionals often place such levels poorly, and we haven't tested PBE on them."], "caution": "Some of these results are doubtful; see the notes after them.", "structure": {"cell": {"a": 9.399}, "sites": [["Eu", "2a", 0, 0, 0], ["Ru", "8c", 0.25, 0.25, 0.25], ["Sb", "24g", 0, 0.1585, 0.3412]], "relaxed_in": "PBE", "starting_structure": "a calculated one from the Materials Project", "before_relaxation": {"space_group": "Im-3", "cell": {"a": 9.341}, "sites": [["Eu", "2a", 0, 0, 0], ["Ru", "8c", 0.25, 0.25, 0.25], ["Sb", "24g", 0, 0.1584, 0.3419]]}}, "values": {"volume_Å3_per_atom": 24.42, "density_g_per_cm3": 8.07, "formation_energy_eV_per_atom": -0.296, "band_gap_eV": 0.0, "magnetic_order": "ferromagnetic", "net_spin_moment_μB_per_formula_unit": 6.43, "largest_atomic_spin_moment_μB": 6.81}, "notes_on_the_results": {"notes": ["Relaxed EuRu₄Sb₁₂: space group Im-3, 17 atoms in the primitive cell, 24.42 Å³ per atom, 8.07 g/cm³", "Neighbours: Eu has 12 Sb at 3.54 Å [distorted icosahedron]. Ru has 6 Sb at 2.64 Å [octahedron, angles 84 to 96°]. Sb has 2 Ru at 2.64 Å (125° apart), 2 Sb at 2.98 Å and 1 Eu at 3.54 Å.", "Formation energy: −0.296 eV per atom, from bcc Eu (space group Im-3m, antiferromagnetic in PBE), hcp Ru (space group P6_3/mmc) and rhombohedral Sb (space group R-3m).", "Magnetism: undecided, since the lowest states are too close to rank with confidence. One has opposed spins and no net moment, and the results here are for another, which is ferromagnetic, with a net moment of 6.43 μB per formula unit (μ₀M = 0.181 T). The moments within atomic spheres, whose radii are about 0.4 of each atom's shortest bond and so grow with it, are Eu 6.81, Ru −0.05 μB.", "This is the lowest state found from three collinear starts. On the structure relaxed from parallel spins, rougher runs with fewer k-points give the states these energies in meV per Eu, by the share of Eu–Eu pairs that are opposed: parallel, 0; all at 8.14 Å, +2.4; half at 8.14 Å, +4.8. With the full k-points, and relaxed only where that promised a gain, the best other state lies 2.6 meV per Eu higher.", "Band gap (PBE): none, so it is a metal. The density of states at the Fermi level, averaged over about 0.1 eV, is 0.67 per eV per atom. Its spin polarisation is 23%, in favour of the majority spin."]}, "run_times": {"this_calculation": ["PBE single point, 5 runs (17 atoms, spin-polarised): from 11 s (3×3×3 k-mesh) to 35 s (6×6×6 k-mesh) on 4 vCPUs (Intel Xeon), summing to 1.8 min.", "PBE single point, 3 runs (34 atoms, spin-polarised): from 11 s (54 k-points, light settings) to 38 s (64 k-points, light settings) on 16 vCPUs, summing to 81 s.", "PBE relaxation (17 atoms, 5×5×5 k-mesh, spin-polarised, 4 steps): 11 s on 16 vCPUs (AMD EPYC).", "PBE single point with band energies (17 atoms, 6×6×6 k-mesh, bands at 35 k-points, spin-polarised): 15 s on 16 vCPUs (AMD EPYC).", "Together these used 36 vCPU-minutes."]}}